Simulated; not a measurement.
{"formula": "Y2Fe2C3", "space_group": "C2/m", "property": "altermagnetism and spin splitting", "method": {"name": "r²SCAN", "program": "dft", "known_error": "Its classing of a given order agreed with a second analysis for all 137 antiferromagnets in our tests, so it is as sure as the calculated order and structure."}, "notes": ["In the calculated order, spins are opposed in half of the Fe–Fe pairs at 2.45 Å and in all at 3.40 Å. The real crystal's pattern can be another.", "The remaining notes are on the crystal's structure and ground state.", "r²SCAN puts the magnetic metals Cr, Fe and Co too low in energy beside many of their compounds, so one that has been made can seem unstable, most of all where that element is among its competing phases."], "caution": "The crystal's structure or ground state is in some doubt; see the notes after the results.", "values": {"is_altermagnet": false, "largest_spin_moment_within_a_sphere_μB": 0.96}, "structure": {"cell": {"a": 10.06, "b": 3.4, "c": 6.106, "beta": 123.85}, "sites": [["Y", "4i", 0.4301, 0, 0.6682], ["Fe", "4i", 0.2017, 0, 0.0842], ["C", "2a", 0, 0, 0], ["C", "4i", 0.1947, 0, 0.7525]], "relaxed_in": "r²SCAN", "starting_structure": "a calculated one from the Open Quantum Materials Database"}, "ground_state": {"method": "r²SCAN", "program": "dft", "energy_above_hull_meV_per_atom": 117, "magnetic_order": "antiferromagnetic"}, "notes_on_the_results": {"notes": ["It isn't an altermagnet, since a translation takes one spin's atoms to the other's, which makes the two spins' bands the same at every k-point. None of the orders that were searched is one.", "The remaining notes are on the crystal's structure and ground state.", "DFT often gives a metal weak moments that the real one lacks, so this one's may not be real."]}}